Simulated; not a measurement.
{"formula": "YPd6Au5", "space_group": "Cmmm", "property": "relaxed structure and formation energy", "method": {"name": "r²SCAN", "program": "dft", "known_error": "On alloys and other crystals with few anions or none in our tests, it missed measured formation enthalpies by 0.05 eV per atom and volumes by 1.5% on average. Its competing phases and elements may have used any of our builds. Put on one zero, their energies agreed within 0.13 meV per atom in nine of ten, but about one magnetic run in fifty ended in another state."}, "notes": ["A learned potential took the relaxation's first steps, and DFT finished it. No distortion of lower symmetry was looked for, except any that an order of spins or orbitals brings, so the crystal may be unstable against one.", "The values with spin–orbit coupling rest on a further run, with no atom moved. All the others leave it out.", "The hull is built from a list of measured and predicted phases of these elements, in the same method. Most of those were relaxed by a learned potential and then loosely by DFT, which in a few left the potential's cell as it was.", "In our tests the cohesive energies of 22 transition metals missed by 0.4 eV per atom on average, and a compound carries its elements' errors in proportion.", "The states at the Fermi level are averaged over about 0.1 eV.", "A label such as Pd1 counts that element's sites, in the structure's order.", "The formation energy is relative to hcp Y (ferromagnetic in r²SCAN, unlike the real metal; the moments lower that metal by about 40 meV per Y atom), fcc Pd (ferromagnetic in r²SCAN, unlike the real metal; the moments lower that metal by about 10 meV per Pd atom) and fcc Au.", "Our list of phases has no other structure of this formula, so none was compared."], "values": {"formation_energy_eV_per_atom": -0.392, "energy_above_hull_meV_per_atom": 0, "cohesive_energy_eV_per_atom": 4.21, "band_gap_eV": 0.0, "states_at_fermi_level_per_eV_per_atom": 0.25, "unenhanced_sommerfeld_coefficient_mJ_per_K2_per_mol_of_atoms": 0.6, "density_g_per_cm3": 14.15, "volume_Å3_per_atom": 16.75, "magnetic_order": "none", "formation_energy_with_spin_orbit_eV_per_atom": -0.394, "band_gap_with_spin_orbit_eV": 0.0, "states_at_fermi_level_with_spin_orbit_per_eV_per_atom": 0.27, "dimensions_of_bonding": 3, "is_polar": false, "nearest_neighbours_Å": {"Pd–Au": 2.79, "Y–Pd": 2.85}, "neighbours": {"Y": "8 Pd (4 at 2.85 and 4 at 2.86 Å) and 4 Au at 2.98 Å [cuboctahedron]", "Pd1": "6 Au (2 at 2.79, 2 at 2.84 and 2 at 2.86 Å), 2 Y at 2.85 Å and 4 Pd at 2.98 Å [cuboctahedron]", "Pd2": "7 Au (1 at 2.81, 4 at 2.82 and 2 at 2.86 Å), 1 Y at 2.86 Å and 4 Pd (2 at 2.92 and 2 at 2.98 Å) [cuboctahedron]", "Au1": "8 Pd (4 at 2.82 and 4 at 2.84 Å) and 4 Au at 2.93 Å [cuboctahedron]", "Au2": "8 Pd (2 at 2.81 and 6 at 2.86 Å), 2 Au at 2.91 Å and 2 Y at 2.98 Å [cuboctahedron]", "Au3": "8 Pd (2 at 2.79 and 6 at 2.82 Å) and 4 Au (2 at 2.93 and 2 at 3.01 Å) [cuboctahedron]"}, "lowest_mixture_of_other_formulas": [{"formula": "PdAu", "space_group": "I4_1/amd", "share_of_atoms": 0.5, "formation_energy_eV_per_atom": -0.111, "structure_is_from": "our own calculations"}, {"formula": "YPd3Au2", "space_group": "Cmmm", "share_of_atoms": 0.5, "formation_energy_eV_per_atom": -0.648, "structure_is_from": "Alexandria"}], "energy_above_that_mixture_meV_per_atom": -12}, "structure": {"cell": {"a": 4.208, "b": 12.48, "c": 7.654}, "sites": [["Y", "2a", 0, 0, 0], ["Pd", "4l", 0, 0.5, 0.2515], ["Pd", "8n", 0, 0.1686, 0.2538], ["Au", "2d", 0, 0, 0.5], ["Au", "4i", 0, 0.3307, 0], ["Au", "4j", 0, 0.3365, 0.5]], "relaxed_in": "r²SCAN", "before_relaxation": {"source": "a calculated one from the Open Quantum Materials Database", "space_group": "Cmmm", "cell": {"a": 4.225, "b": 12.497, "c": 7.798}, "sites": [["Y", "2a", 0, 0, 0], ["Pd", "4l", 0, 0.5, 0.2513], ["Pd", "8n", 0, 0.1684, 0.2536], ["Au", "2d", 0, 0, 0.5], ["Au", "4i", 0, 0.3306, 0], ["Au", "4j", 0, 0.3361, 0.5]]}}, "notes_on_the_results": {"notes": ["The relaxed crystal is itself among the listed phases, one from OQMD.", "No lower state came from starting with parallel spins."]}, "run_times": {"relaxation_and_ground_state": ["The learned potential PET-MAD, first guess at the structure, which DFT may not use (12 atoms): 11 s on 4 vCPUs (AMD EPYC).", "r²SCAN single point, 5 runs (12 atoms): from 14 s (162 k-points, light settings) to 37 s (432 k-points) on 4 vCPUs (AMD EPYC), summing to 1.9 min.", "r²SCAN relaxation, 2 runs (12 atoms): 11 s (225 k-points, 6 steps) and 18 s (432 k-points, 5 steps) on 16 vCPUs (AMD EPYC).", "r²SCAN single point with band energies (12 atoms, 240 k-points, bands at 208 k-points): 19 s on 16 vCPUs (AMD EPYC).", "r²SCAN single point with density of states (12 atoms, 96 k-points, 768-point k-mesh for the density of states): 10 s on 16 vCPUs (AMD EPYC).", "r²SCAN+SOC single point with density of states (12 atoms, 96 k-points, 768-point k-mesh for the density of states): 40 s on 16 vCPUs (AMD EPYC).", "Together these used 35 vCPU-minutes."]}}